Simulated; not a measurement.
{"formula": "PbGa2Br8", "space_group": "C2/m", "property": "electric field gradients and quadrupole couplings", "method": {"name": "r²SCAN+rVV10", "program": "dft", "known_error": "In our tests on 74 crystals, 83 quadrupole couplings of various elements lay typically 10% from the measured ones, and within 25% four times in five, though small ones can be far off."}, "notes": ["The gradients are for atoms at rest. Vzz is the tensor's principal value of largest size. A coupling is the size of eQVzz/h, for the isotope's tabulated quadrupole moment Q (Stone, IAEA, INDC(NDS)-0833, 2021). A site's number counts its element's sites in the structure's order.", "Spin–orbit coupling is left out, which can move the gradients at and beside Pb. In our tests it moved some heavy elements' by next to nothing, and Bi's in Bi₂Se₃ by over half.", "We haven't compared a gradient at Pb with measurement, so the known error doesn't cover it.", "The remaining notes are on the crystal's structure and ground state.", "Without spin–orbit coupling, the gap in r²SCAN+rVV10 of a halide of Tl or Pb is typically about 10% too narrow.", "With spin–orbit coupling a gap in r²SCAN+rVV10 is usually too narrow, so it needn't be nearer the real one than the gap without."], "structure": {"cell": {"a": 14.119, "b": 8.023, "c": 6.66, "beta": 96.64}, "sites": [["Pb", "2a", 0, 0, 0], ["Ga", "4i", 0.1855, 0, 0.6333], ["Br", "4i", 0.185, 0, 0.2792], ["Br", "4i", 0.3414, 0, 0.7748], ["Br", "8j", 0.0984, 0.2331, 0.7301]], "relaxed_in": "r²SCAN+rVV10", "starting_structure": "a calculated one, made by putting other elements into a structure from the Materials Project or the Crystallography Open Database and relaxing it with the learned potential PET-OMat"}, "values": {"sites": {"Pb": {"Vzz_1e21_V_per_m2": -8.09, "asymmetry": 0.79}, "Ga": {"Vzz_1e21_V_per_m2": -3.67, "asymmetry": 0.25, "isotope": "69Ga", "quadrupole_coupling_size_MHz": 15.2, "highest_NQR_line_MHz": 7.67}, "Br1": {"Vzz_1e21_V_per_m2": 35.8, "asymmetry": 0.41, "Vzz_axis": "towards a neighbouring Ga", "isotope": "79Br", "quadrupole_coupling_size_MHz": 268, "highest_NQR_line_MHz": 137}, "Br2": {"Vzz_1e21_V_per_m2": 45.3, "asymmetry": 0.01, "Vzz_axis": "towards a neighbouring Ga", "isotope": "79Br", "quadrupole_coupling_size_MHz": 338, "highest_NQR_line_MHz": 169}, "Br3": {"Vzz_1e21_V_per_m2": 32.5, "asymmetry": 0.69, "Vzz_axis": "towards a neighbouring Ga", "isotope": "79Br", "quadrupole_coupling_size_MHz": 243, "highest_NQR_line_MHz": 131}}}, "ground_state": {"method": "r²SCAN+rVV10", "program": "dft", "energy_above_hull_meV_per_atom": 21, "magnetic_order": "none"}, "notes_on_the_results": {"notes": ["By Löwdin's projections, Br1's p orbital along the axis of Vzz holds 1.55 electrons, and the two across it 1.87 each on average; Br2's p orbital along the axis of Vzz holds 1.53 electrons, and the two across it 1.91 each on average; Br3's p orbital along the axis of Vzz holds 1.58 electrons, and the two across it 1.85 each on average. These counts move charge from anions to cations, so they compare only between sites with like neighbours, and to about 0.03 electron. In our tests such counts followed large changes of a gradient, but not always those of about 10%.", "The remaining notes are on the crystal's structure and ground state.", "The crystal lies 21 meV per atom above another structure of this formula, one from Alexandria in space group C2/c."]}, "run_times": {"this_property": ["r²SCAN+rVV10 single point with electric field gradients (11 atoms, 120 k-points): 9 s on 16 vCPUs (Intel Xeon).", "r²SCAN+rVV10 single point (11 atoms, 120 k-points): 14 s on 16 vCPUs (Intel Xeon).", "Together these used 6.1 vCPU-minutes."]}}